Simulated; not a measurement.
{"formula": "Rb3KMn2Cl8", "space_group": "P-3m1", "property": "Bader charges", "method": {"name": "r²SCAN+U+rVV10 (U = 1.7 eV on Mn), with Bader's analysis of the density", "program": "our DFT code", "known_error": "In our tests on over 100 crystals, our DFT code's and VASP's mean charges of an element differed by 0.01 e in the median, and by about 0.3 e at most, in perchlorates, where our DFT code's match a calculation with all the electrons."}, "notes": ["A Bader charge is not an oxidation state: in a salt it's usually smaller, and in an alloy it also counts how the atoms share the space.", "Our own script averages the atoms' charges, and gives any maximum of the density on a bond between two like atoms of a non-metal or metalloid to those atoms.", "The remaining notes are on the crystal's structure and ground state.", "In our tests on five chlorides and bromides, the gap in r²SCAN with a U was up to 1.5 eV too narrow.", "r²SCAN+U+rVV10 can choose the wrong magnetic order, or give one to a crystal that really has none."], "caution": "The crystal's structure or ground state is in some doubt; see the notes after the results.", "values": {"mean_charges_e": {"Rb": 0.89, "K": 0.83, "Mn": 1.4, "Cl": -0.79}, "mean_basin_volumes_Å3": {"Rb": 31.6, "K": 18.6, "Mn": 14.0, "Cl": 38.2}}, "structure": {"cell": {"a": 7.461, "c": 9.326}, "sites": [["Rb", "1a", 0, 0, 0], ["Rb", "2d", "1/3", "2/3", 0.3975], ["K", "1b", 0, 0, 0.5], ["Mn", "2d", "1/3", "2/3", 0.8199], ["Cl", "2d", "1/3", "2/3", 0.0663], ["Cl", "6i", 0.1704, 0.8296, 0.7037]], "relaxed_in": "r²SCAN+U+rVV10 (U = 1.7 eV on Mn)", "starting_structure": "a calculated one from the Alexandria database"}, "ground_state": {"method": "r²SCAN+U+rVV10", "program": "our DFT code", "energy_above_hull_meV_per_atom": 90, "magnetic_order": "antiferromagnetic", "kind_of_order_is_decided_in_this_method": false}, "notes_on_the_results": {"notes": ["The remaining notes are on the crystal's structure and ground state.", "The magnetic order is undecided, since the lowest states are too close to rank with confidence.", "The gap depends on the order: in r²SCAN+U+rVV10 and on the same k-points, another state, with a net moment of 10.0 μB per formula unit, has a gap that is 0.08 eV narrower."]}, "run_times": {"this_property": ["Our DFT code, r²SCAN+U+rVV10 single point with Bader charges (14 atoms, 100 k-points, spin-polarised): 54 s on 16 vCPUs (Intel Xeon)."]}}